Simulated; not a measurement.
{"step": "Si–H + H in a bond of the channel → bare Si + H₂, in a cell of charge +1", "site": "a dangling bond on Si, backed by two O and one Si", "place": "1.4 Å into the amorphous SiO₂ from interface 1, Si(111) under SiO₂", "stack": "SiO₂ on Si(111)", "series": ["H that takes the H off one passivated site (at H147, a dangling bond on Si, backed by two O and one Si) in a stack of SiO₂ on Si(111), by that H"], "model": "The clean cell has 273 atoms and is 11.5 × 13.3 Å in the plane. It repeats 18 Å of Si and 12 Å of amorphous SiO₂, with no vacuum. In the plane the Si has r²SCAN's lattice constant (a = 5.444 Å). The film is one small, fully bonded network of about 2.3 g/cm³, which stands in for the glass. The channel's atoms with one, two and three bonds to O number 10, 1 and 0 at interface 1, and 10, 0 and 0 at interface 2. The cell is one of 48 networks that were annealed by switching bonds under a model of springs, with six H atoms on chosen sorts of site. The learned potential PET-MAD relaxed the lowest, and r²SCAN chose among eight for a low energy, a clean gap, a small field in the channel and a usual density. The cell was aged until 47 anneals and pushes with PET-MAD proposed nothing that r²SCAN put 0.01 eV lower. r²SCAN then relaxed its atoms and its period. A real interface has many local structures, and this is only one.", "method": "Plane-wave PAW DFT in our DFT code, with waves that fade out about a cutoff of 510 eV and end at 561, the one k-point (¼, ¼, ¼) and 0.01 eV of Gaussian smearing. A model of springs sketched routes for this step, with its possible partners and the sides from which they meet. A learned potential followed those, and proposed 3 routes. The meta-GGA r²SCAN took a single point at each one's top, and relaxed the ends of each, with all atoms free in a fixed lattice. It ran a climbing-image nudged elastic band of five inner images on 3 of them, and the one with about the lowest top is given, with a preference for the named bonds and for low ends. The screened hybrid HSE06 then relaxed that route's ends and band again. The values in the double range-separated hybrid HISS are single points on HSE06's structures. A charge's periodic images are removed by this study's own solution of Komsa and Pasquarello's model for layered dielectrics. A band edge is the bulk's in the same functional, lined up by the potential in its layer. Every functional's start, top and end were solved with a search for lower electronic states. This is one step at one site of one model, and another mechanism can be lower. The energies have no vibrations, tunnelling or temperature.", "known_errors": "Against 10 measured activation energies of H₂'s reaction with dangling bonds and of the H's loss, with zero-point terms, HSE06 was 0.35 eV off on average (16% of their size). That missed our marks, but beat predicting no change between like cases. The others' mean misses were: HISS 0.36 eV (17%), r²SCAN 0.39 eV (18%). At the Si and Ge of a channel, its barriers counted from H₂ in the gas were on average 0.33 eV too low (21%), and its energies to free an H atom 0.48 eV too high (18%). Some of the measured barriers count from H₂ dissolved in the oxide, which could move that first error by 0.1 eV (6%) either way. Those are all in Si, SiGe, SiC or SiO₂, and no other material's, passivant's or step's energy was checked. This stack's HSE06 barrier for holes from Si into amorphous SiO₂, as a mean over its interfaces, is 0.90 eV (20%) under the median of 4 laboratories' measurements. This stack's HSE06 barrier for electrons from the valence edge of Si into amorphous SiO₂, as a mean over its interfaces, is 0.34 eV (8%) under the median of 2 laboratories' measurements. In 162 cases drawn at random, a wider search from another seed found a top over 0.1 eV lower in r²SCAN for 11, by up to 1.05 eV (65% of its barrier). In 124 cases, VASP's r²SCAN barrier on the same structures differed by 0.01 eV on average (0.9%). A site alone was relaxed once from the clean stack's structure, with no search for lower forms. ", "notes": ["In r²SCAN another route's start, with the reactants placed otherwise, lies 0.18 eV under this one's, so the barrier from there is that much higher."], "conventions": "The reaction energy is the end's less the start's. Each is this route's own local minimum, with the reactants or the products side by side, and their lowest form can lie well under it. Atoms keep their numbers in the clean stack, but for added ones and the site's own H, which follow those, and z runs across the layers. Each near atom is given in one periodic image, so a bond may cross the cell's edge. An IAO charge is an atom's charge in our DFT code's intrinsic atomic orbitals. This thin cell's gap is wider than the bulk's, so it can hold a carrier on atoms that it would leave in a thick layer.", "bonds_in_HSE06": {"broken": ["Si126–H275", "Si134–H275", "Si146–H274"], "formed": ["Si126–Si134", "H274–H275"]}, "barrier_eV": {"HSE06": 1.25, "HISS": 1.47, "r²SCAN": 1.18}, "reverse_barrier_eV": {"HSE06": 1.09, "HISS": 1.23, "r²SCAN": 0.99}, "reaction_energy_eV": {"HSE06": 0.16, "HISS": 0.24, "r²SCAN": 0.19}, "eV over the neutral dangling bond alone, H₂ in the gas and a hole at the valence edge of Si": {"start": {"HSE06": -0.89, "HISS": -1.16, "r²SCAN": -0.63}, "top": {"HSE06": 0.36, "HISS": 0.32, "r²SCAN": 0.55}, "end": {"HSE06": -0.72, "HISS": -0.92, "r²SCAN": -0.44}}, "agreement_of_the_functionals": {"spread_of_the_barrier": "0.29 eV, or 23% of HSE06's barrier", "all_give_the_reaction_energy_one_sign": true}, "paths": {"HSE06": {"distance_along_it_angstrom": [0.0, 0.92, 2.03, 3.12, 3.79, 4.78, 5.11], "uncorrected_energy_eV": [0.0, 0.16, 1.24, 0.44, 0.24, 0.13, 0.12], "lengths_angstrom": {"Si126–Si134": [3.14, 2.97, 2.51, 2.39, 2.37, 2.36, 2.36], "Si126–H275": [1.58, 1.61, 1.92, 2.71, 3.16, 3.71, 3.77], "Si134–H275": [1.6, 1.64, 1.96, 2.55, 2.85, 3.33, 3.41], "Si135–H275": [2.96, 2.77, 2.58, 2.74, 2.98, 3.31, 3.34], "Si146–H274": [1.48, 1.48, 1.68, 2.26, 2.34, 2.24, 2.23], "H274–H275": [3.38, 2.48, 1.09, 0.76, 0.76, 0.76, 0.76]}}, "r²SCAN": {"distance_along_it_angstrom": [0.0, 1.02, 2.06, 3.1, 3.36, 4.61, 4.89], "uncorrected_energy_eV": [0.0, 0.2, 1.17, 0.5, 0.39, 0.16, 0.15], "lengths_angstrom": {"Si126–Si134": [3.15, 2.92, 2.5, 2.39, 2.38, 2.36, 2.36], "Si126–H275": [1.58, 1.62, 1.94, 2.69, 2.87, 3.67, 3.77], "Si134–H275": [1.6, 1.64, 1.94, 2.52, 2.65, 3.27, 3.39], "Si135–H275": [2.98, 2.75, 2.61, 2.76, 2.82, 3.28, 3.35], "Si146–H274": [1.48, 1.49, 1.68, 2.27, 2.35, 2.31, 2.3], "H274–H275": [3.4, 2.39, 1.09, 0.75, 0.75, 0.76, 0.76]}}}, "hydrogen's_vibrations_in_r²SCAN": {"moving_atoms_with_all_others_held": ["H274", "H275"], "harmonic_modes_per_cm": {"start": [503, 556, 749, 811, 2044, 2175], "top": ["944i", 544, 888, 934, 994, 1399], "end": [280, 294, 374, 396, 692, 4117]}, "zero_point_energy_to_add_eV": {"barrier": {"H": -0.129, "D": -0.091}, "reverse_barrier": {"H": -0.087, "D": -0.061}, "reaction_energy": {"H": -0.042, "D": -0.03}}}, "rates": {"about": "Estimates as (kT/h) exp(−barrier/kT), with any zero-point term above, and with no entropy or tunnelling. They are for atoms that already lie as at that end, so the supply of a reactant isn't in them. A barrier under 0.15 eV has none, nor has a path with no top between its ends, or an end that is held or that lies over a dip. The isotope ratio is from the harmonic partition functions of the modes above. An error of 0.1 eV is a factor of 18 at 125 °C, and of 6 at 400 °C.", "forward at 125 °C": {"log10_per_second": {"HSE06": -1.3, "HISS": -4.1, "r²SCAN": -0.4}, "spread_in_decades": 3.7, "rate_over_that_with_D_for_every_moving_H": 3.4}, "forward at 400 °C": {"log10_per_second": {"HSE06": 4.8, "HISS": 3.1, "r²SCAN": 5.3}, "spread_in_decades": 2.2, "rate_over_that_with_D_for_every_moving_H": 2.1}, "reverse at 125 °C": {"log10_per_second": {"HSE06": 0.2, "HISS": -1.5, "r²SCAN": 1.5}, "spread_in_decades": 3.0, "rate_over_that_with_D_for_every_moving_H": 3.6}, "reverse at 400 °C": {"log10_per_second": {"HSE06": 5.6, "HISS": 4.6, "r²SCAN": 6.4}, "spread_in_decades": 1.8, "rate_over_that_with_D_for_every_moving_H": 2.6}}, "electrons_in_HSE06": {"gap of Si, eV": 1.13, "start": {"iao_charges": {"H274": -0.15, "H275": -0.15, "Si146": 1.2, "Si126": 0.17, "Si135": -0.11}}, "top": {"iao_charges": {"H274": -0.12, "H275": 0.08, "Si146": 1.27, "Si126": -0.06, "Si135": -0.08}, "localised orbitals over the valence edge of Si": [{"eV": 0.84, "spin": "both", "filling": 0.0, "largest_shares": {"H275": 0.13, "Si134": 0.1, "Si126": 0.09, "H274": 0.08}}]}, "end": {"iao_charges": {"H274": 0.09, "H275": 0.01, "Si146": 1.35, "Si126": -0.08, "Si135": -0.08}}}, "ends_in_HSE06": {"start": [{"atom": "H274", "bonds_angstrom": {"Si146": 1.48}}, {"atom": "H275", "bonds_angstrom": {"Si126": 1.584, "Si134": 1.604}, "bond_angles_degrees": [160.6]}, {"atom": "Si146", "bonds_angstrom": {"H274": 1.48, "O256": 1.635, "O199": 1.645, "Si135": 2.348}, "bond_angles_degrees": [105.1, 108.5, 108.7, 109.1, 110.1, 115.2]}, {"atom": "Si126", "bonds_angstrom": {"H275": 1.584, "Si138": 2.323, "Si114": 2.328, "Si135": 2.332}, "bond_angles_degrees": [96.5, 104.0, 104.2, 112.7, 117.6, 117.8]}, {"atom": "Si135", "bonds_angstrom": {"Si126": 2.332, "Si124": 2.345, "Si146": 2.348, "Si129": 2.353}, "bond_angles_degrees": [99.8, 106.4, 109.4, 110.0, 114.1, 116.9]}], "end": [{"atom": "H274", "bonds_angstrom": {"H275": 0.764}}, {"atom": "H275", "bonds_angstrom": {"H274": 0.764}}, {"atom": "Si146", "bonds_angstrom": {"O256": 1.593, "O199": 1.595, "Si135": 2.314}, "bond_angles_degrees": [116.2, 119.2, 121.7]}, {"atom": "Si126", "bonds_angstrom": {"Si138": 2.336, "Si114": 2.352, "Si134": 2.359, "Si135": 2.36}, "bond_angles_degrees": [105.8, 107.0, 107.5, 110.8, 111.6, 114.1]}, {"atom": "Si135", "bonds_angstrom": {"Si146": 2.314, "Si124": 2.349, "Si126": 2.36, "Si129": 2.383}, "bond_angles_degrees": [99.2, 105.6, 110.7, 111.3, 112.2, 116.9]}]}, "near_atoms_in_HSE06_angstrom": {"start": {"H275": [0.01, -0.73, -1.18], "H274": [0.19, 0.81, 1.82], "Si126": [-1.33, -0.12, -1.76], "Si134": [1.14, -1.79, -0.76], "O244": [0.66, -2.13, 0.76], "Si146": [-0.85, 1.8, 1.51], "Si135": [-1.1, 2.0, -0.82], "Si123": [2.85, -0.27, -1.39], "O199": [-2.31, 1.25, 2.04], "O217": [-2.81, -1.12, 0.88], "Si138": [-3.0, -1.38, -0.74], "Si124": [0.86, 3.01, -1.61], "O256": [-0.4, 3.25, 2.1], "Si178": [-3.03, -0.21, 2.22], "O235": [3.11, 2.42, 0.92], "Si114": [-1.09, -0.31, -4.07], "Si121": [0.92, -3.78, -1.91], "O220": [-2.4, -0.87, 3.53], "Si129": [-3.14, 2.96, -1.49], "O152": [0.37, 1.78, 4.59], "O265": [1.7, -2.13, 4.13], "Si174": [0.6, 4.54, 2.16], "Si131": [-4.87, -0.36, -1.77], "H153": [-0.4, 2.2, 4.97], "O223": [2.13, 4.17, 2.53], "Si141": [0.75, 5.25, -0.9], "Si105": [-3.01, 0.82, -4.81], "O250": [2.92, 1.4, 4.75], "O232": [-3.03, 4.92, 0.96], "Si162": [1.53, 1.29, 5.61]}, "top, those over 0.1 Å from the start": {"H275": [0.0, 0.0, 0.0], "H274": [0.12, 0.55, 0.93], "Si126": [-1.09, -0.24, -1.56], "Si134": [0.88, -1.58, -0.76], "Si146": [-0.93, 1.82, 1.26], "Si135": [-1.19, 2.05, -1.01], "O199": [-2.16, 1.11, 2.03], "O256": [-0.24, 3.05, 2.04], "Si114": [-1.02, -0.31, -3.96], "Si121": [0.86, -3.65, -1.89], "O220": [-2.48, -0.95, 3.56], "Si129": [-3.22, 3.02, -1.56], "O152": [0.4, 1.68, 4.55], "H153": [-0.43, 1.99, 4.91]}, "end, those over 0.1 Å from the start": {"H275": [0.33, 0.54, 1.76], "H274": [0.39, 0.87, 2.44], "Si126": [-1.03, -0.37, -1.64], "Si134": [0.82, -1.6, -0.85], "O244": [0.52, -2.02, 0.74], "Si146": [-1.14, 2.08, 1.34], "Si135": [-1.04, 1.89, -0.96], "O152": [0.39, 1.66, 4.53], "H153": [-0.44, 1.98, 4.9]}}, "other_routes_in_r²SCAN": ["Its top lies 0.07 eV over the given one's.", "Its top lies 0.13 eV over the given one's."], "run_times": ["r²SCAN relaxation in our DFT code (273 atoms): 68 s on 16 vCPUs (AMD EPYC).", "r²SCAN single point with a search for lower states in our DFT code, 5 runs (272 to 274 atoms): 154 to 349 s each on 16 vCPUs (AMD EPYC, Intel Xeon).", "sketches of the reaction's routes from a model of springs: 5 s on 2 vCPUs (AMD EPYC).", "searches for saddles and their ends with a learned potential, and not DFT (274 atoms): 37 s on one shared H100.", "r²SCAN single point in our DFT code, 3 runs (274 atoms): 44 to 45 s each on 16 vCPUs (AMD EPYC).", "r²SCAN relaxation of a reaction's end in our DFT code, 7 runs (272 to 274 atoms): 129 to 364 s each on 16 vCPUs (AMD EPYC, AMD EPYC 9755, Intel Xeon).", "r²SCAN elastic band in our DFT code, 3 runs (274 atoms): 1,247 to 3,877 s each on 16 vCPUs (Intel Xeon).", "HSE06 relaxation in our DFT code (273 atoms): 340 s on 16 vCPUs (AMD EPYC).", "HSE06 single point with a search for lower states in our DFT code (273 atoms): 35 s on one H200.", "HSE06 relaxation of a reaction's end in our DFT code, 2 runs (274 atoms): 411 to 625 s each on 16 vCPUs (Intel Xeon).", "HSE06 elastic band in our DFT code (274 atoms): 3,716 s on 32 vCPUs (AMD EPYC).", "HSE06 single point with a search for lower states in our DFT code, 3 runs (274 atoms): 603 to 1,589 s each on 32 vCPUs (AMD EPYC, Intel Xeon).", "HSE06 relaxation of a reaction's end in our DFT code (272 atoms): 24 s on one H200.", "HSE06 single point with a search for lower states in our DFT code (272 atoms): 47 s on one H100.", "HISS single point with a search for lower states in our DFT code, 3 runs (274 atoms): 1,656 to 2,478 s each on 32 vCPUs (Intel Xeon).", "HISS single point with a search for lower states in our DFT code (273 atoms): 85 s on one H200.", "HISS single point with a search for lower states in our DFT code (272 atoms): 90 s on one H100.", "r²SCAN displacements of hydrogen in our DFT code, 3 runs (274 atoms): 460 to 867 s each on 16 vCPUs (Intel Xeon)."]}